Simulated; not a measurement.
{"molecule": "NbCl5(CO)", "what": "How carbonylpentachloroniobium ionises, takes up an electron and breaks into ions, in the gas", "formula": "CCl5NbO", "ligands": {"CO": "carbonyl"}, "about": "Each species is calculated as one molecule in vacuum, in its lowest form found. Molecules are chosen to fill series, and some have never been made.", "series": ["The ions of NbCl5L (L neutral), in the gas", "Ions by the loss of Cl from NbCl5L (L neutral), in the gas", "Ions by the loss of L from NbCl5L (L neutral), in the gas"], "method": {"program": "PySCF 2.15.1, with density fitting. Our own code converges most of its orbitals, by direct minimisation, moves the atoms, and does some of its sums in a faster order.", "structures": "Relaxed in ωB97X-D3(BJ) and def2-TZVP (def2-SVP on C and H past 12 atoms), with core potentials beyond Kr, and with diffuse s and p functions for an anion. Differences of its forces gave the harmonic vibrations. Hirshfeld's charges and spins rest on spherical, spin-restricted Hartree–Fock atoms in their ground configurations, with fractional fillings.", "search": "A neutral's shapes, conformers and spins were searched with the learned potential OrbMol-v2, and then with DFT. Each ion was relaxed in its likely spins, first in def2-SVP, from the neutral's structure, from forms that the potential proposed and, with up to 8 atoms, from stretched and bent ones. It's the lowest form that any start reached, even if its bonds changed. Other isomers weren't searched for, and may lie lower. For NbCl4(CO)⁺, a low form with other bonds that the search had passed over was then tried in ωB97M-V. Whatever its spin, such a further form is given only if, with the shared terms, it's over 0.05 eV below the first in ωB97M-V, and below it in another functional too.", "energies": "Differences of single points on those structures, with all electrons and scalar relativity (X2C), in x2c-TZVPPall with diffuse s, p and d functions (on H, x2c-TZVPall with a diffuse s). Each electronic state is the lowest found in ωB97X-D3(BJ), and the other methods start from it. Open shells are unrestricted, and so is a singlet where that was found to lower it. The main method is ωB97M-V, whose VV10 term is added after convergence, and B2GP-PLYP is a double hybrid. Each species has the spin that is lowest in ωB97M-V, unless all three other functionals put another lower. PBE0, and r²SCAN more so, tend to spread a hole or an extra electron too widely, which makes such ions too stable. An anion counts only if it holds its electron, in ωB97M-V and at its own structure, since the energy of one that doesn't depends on the basis.", "shared_terms": "Every method's value includes the same spin–orbit shift, from two-component X2C with Boettger's screening, in a split-valence basis, with 30% exact and 70% non-collinear Slater exchange, whose spin part is scaled where a transition metal's spin would otherwise change. In tests that scaling itself lowered a state by up to 0.14 eV (2% of an ionisation energy), and which states had it isn't recorded. The shift can also miss much of a degenerate level's lowering, which matters most in small radicals of heavy metals. Adiabatic values and thresholds are for 0 K, with the same unscaled zero-point energies. Vertical ones have none. An affinity is positive where the anion lies below the neutral.", "neutrals_whose_search_was_refined_in_PBE0-D3(BJ)_in_dft": ["NbCl5(CO)", "NbCl5", "CO"]}, "checks_against_measurements": ["On 24 measured vertical ionisation energies of transition metals' compounds (d⁰ and d¹⁰ halides and oxides, metallocenes and two carbonyls), ωB97M-V is off by a mean of 0.22 eV (2.3%), which passes the limit of 5% that was set beforehand, as do its trends. It had no case like this one, so this counts as unchecked.", "On 23 measured adiabatic ionisation energies of transition metals' compounds (small oxides, carbonyls, Cp compounds and three monofluorides), ωB97M-V is off by a mean of 0.22 eV (2.9%), which passes the limit of 5% that was set beforehand, as do its trends. It had no case like this one, so this counts as unchecked.", "On 36 measured adiabatic electron affinities of transition metals' compounds (mostly oxides and carbonyls, with only two halides), ωB97M-V is off by a mean of 0.20 eV (9.8%), which passes the limit of 12% that was set beforehand, as do its trends. It had no case like this one, so this counts as unchecked.", "On 14 measured vertical detachment energies (two thirds of them of metal halides' closed-shell anions), ωB97M-V is off by a mean of 0.13 eV (2.7%), but that is too few to judge. It gave no value for 1 more. Its mean signed error is -2.0%, and its largest is 0.22 eV. Its differences between related molecules are 17% off, and 5 of the 5 that are clearly not zero have the right sign. The other methods' mean errors are PBE0-D3(BJ) 11.1% on 14, r²SCAN-D4 15.0% on 14, B2GP-PLYP-D3(BJ) 5.4% on 14, CCSD(T) 1.2% on 14.", "On 16 measured thresholds of dissociative ionisation (of halomethanes, three hydrides and three carbonyls), ωB97M-V is off by a mean of 0.25 eV (2.1%), which passes the limit of 3% that was set beforehand, as do its trends. It had no case like this one, so this counts as unchecked.", "Vertical affinities and the other thresholds have no check of their own."], "check_of_the_search": "120 of these molecules, of up to 25 atoms, were drawn at random and calculated again from other starts, with twice the search. Of 63 main-group ones, 59 kept their ionisation energies and adiabatic affinity within 0.05 eV (about 0.5% of an ionisation energy), and in 1 a value changed by over 0.2 eV or only one search found the ion. Of 57 with a transition metal, 54 kept their ionisation energies and adiabatic affinity within 0.05 eV (about 0.5% of an ionisation energy), and in none a value changed by over 0.2 eV or only one search found the ion.", "check_in_a_second_code": "Psi4 1.11 repeated ωB97M-V's single points for 56 small molecules drawn at random, from its own first guess and with no search for the electronic state. Of 99 adiabatic ionisation energies and affinities, 88 agree within 0.02 eV (about 0.2% of an ionisation energy, or 1% of an affinity), and 9 differ by over 0.1 eV. In 8 of those Psi4's total energies are the higher, as they would be if it stopped in a higher state. The median difference is 0.3 meV. ", "doubts": ["Some of these results are doubtful; see the notes after them."], "ionisation": {"vertical_ionisation_energy": {"eV": {"ωB97M-V": 10.94, "PBE0-D3(BJ)": 10.45, "r²SCAN-D4": 10.17, "B2GP-PLYP-D3(BJ)": 10.75}, "agreement": "They agree on its sign, and span 0.77 eV (7% of ωB97M-V's).", "of_which_eV": {"spin–orbit": 0.0}}, "adiabatic_ionisation_energy": {"eV": {"ωB97M-V": 10.0, "PBE0-D3(BJ)": 9.86, "r²SCAN-D4": 9.83, "B2GP-PLYP-D3(BJ)": 9.94}, "agreement": "They agree on its sign, and span 0.17 eV (2% of ωB97M-V's).", "of_which_eV": {"zero-point": 0.0, "spin–orbit": 0.0}}, "the_ion's_relaxation_from_the_neutral's_structure_in_ωB97M-V_eV": -0.95, "the_orbital_that_is_emptied_in_ωB97M-V": {"percent_on": {"Cl 3p": 100}, "rms_radius_Å": 2.4, "without_that_electron_it_is_a": "doublet"}}, "attachment": {"vertical_electron_affinity": {"eV": {"ωB97M-V": 3.01, "PBE0-D3(BJ)": 2.78, "r²SCAN-D4": 2.53, "B2GP-PLYP-D3(BJ)": 2.66}, "agreement": "They agree on its sign, and span 0.48 eV (16% of ωB97M-V's).", "of_which_eV": {"spin–orbit": 0.02}}, "adiabatic_electron_affinity": {"eV": {"ωB97M-V": 3.47, "PBE0-D3(BJ)": 3.28, "r²SCAN-D4": 3.17, "B2GP-PLYP-D3(BJ)": 3.13}, "agreement": "They agree on its sign, and span 0.34 eV (10% of ωB97M-V's).", "of_which_eV": {"zero-point": 0.03, "spin–orbit": 0.0}}, "anion's_vertical_detachment_energy": {"eV": {"ωB97M-V": 3.83, "PBE0-D3(BJ)": 3.6, "r²SCAN-D4": 3.37, "B2GP-PLYP-D3(BJ)": 3.41}, "agreement": "They agree on its sign, and span 0.46 eV (12% of ωB97M-V's).", "of_which_eV": {"spin–orbit": 0.0}}, "the_ion's_relaxation_from_the_neutral's_structure_in_ωB97M-V_eV": -0.45, "the_extra_electron's_orbital_in_the_relaxed_anion_in_ωB97M-V": {"percent_on": {"Nb 4d": 62, "Cl 3p": 28, "beyond the free atoms' filled and partly filled shells": 6}, "rms_radius_Å": 1.8, "without_that_electron_it_is_a": "singlet"}}, "breaking": {"a_threshold_is": "The least energy that an electron has to bring, for two parts at rest in their lowest forms. An ion can appear later than that, since no barrier or rate of breaking is calculated, and attachment happens only at the molecule's resonances, which aren't calculated either. A negative threshold means that the step gives out energy. To break a bond into neutrals or an ion pair, an electron usually has to excite the molecule first, which can take several eV more than the energy given. Only the breaks that are listed were calculated, and another, such as one within a ligand or the loss of H2 or HX, may need less.", "breaks": [{"parts": [{"species": "NbCl4(CO)", "name": "carbonyltetrachloroniobium", "spins": {"NbCl4(CO)": "doublet", "NbCl4(CO)⁺": "singlet", "NbCl4(CO)⁻": "triplet"}, "in_ωB97M-V_eV": {"adiabatic ionisation energy": 7.92, "adiabatic electron affinity": 3.05}}, {"species": "Cl", "name": "chlorine atom", "spins": {"Cl": "doublet", "Cl⁺": "triplet", "Cl⁻": "singlet"}, "in_ωB97M-V_eV": {"adiabatic ionisation energy": 12.99, "adiabatic electron affinity": 3.59}}], "thresholds": [{"bond dissociation energy at 0 K": "NbCl5(CO) → NbCl4(CO) + Cl", "eV": {"ωB97M-V": 2.69, "PBE0-D3(BJ)": 2.82, "r²SCAN-D4": 3.01, "B2GP-PLYP-D3(BJ)": 2.97}, "agreement": "They agree on its sign, and span 0.32 eV (12% of ωB97M-V's).", "of_which_eV": {"zero-point": -0.05, "spin–orbit": -0.04}}, {"dissociative ionisation": "e⁻ + NbCl5(CO) → NbCl4(CO)⁺ + Cl + 2 e⁻", "eV": {"ωB97M-V": 10.62, "PBE0-D3(BJ)": 10.62, "r²SCAN-D4": 10.67, "B2GP-PLYP-D3(BJ)": 10.58}, "agreement": "They agree on its sign, and span 0.09 eV (1% of ωB97M-V's).", "of_which_eV": {"zero-point": -0.03, "spin–orbit": -0.04}, "dissociation_energy_of_NbCl5(CO)⁺_into_these_in_ωB97M-V_eV": 0.62}, {"dissociative ionisation": "e⁻ + NbCl5(CO) → NbCl4(CO) + Cl⁺ + 2 e⁻", "eV": {"ωB97M-V": 15.68, "PBE0-D3(BJ)": 15.79, "r²SCAN-D4": 16.04, "B2GP-PLYP-D3(BJ)": 15.86}, "agreement": "They agree on its sign, and span 0.36 eV (2% of ωB97M-V's).", "of_which_eV": {"zero-point": -0.05, "spin–orbit": -0.02}, "dissociation_energy_of_NbCl5(CO)⁺_into_these_in_ωB97M-V_eV": 5.68}, {"dissociative attachment": "e⁻ + NbCl5(CO) → NbCl4(CO)⁻ + Cl", "eV": {"ωB97M-V": -0.36, "PBE0-D3(BJ)": -0.25, "r²SCAN-D4": -0.06, "B2GP-PLYP-D3(BJ)": 0.06}, "agreement": "They disagree on its sign, and span 0.42 eV (117% of ωB97M-V's).", "of_which_eV": {"zero-point": -0.06, "spin–orbit": -0.04}, "dissociation_energy_of_NbCl5(CO)⁻_into_these_in_ωB97M-V_eV": 3.11}, {"dissociative attachment": "e⁻ + NbCl5(CO) → NbCl4(CO) + Cl⁻", "eV": {"ωB97M-V": -0.89, "PBE0-D3(BJ)": -0.7, "r²SCAN-D4": -0.56, "B2GP-PLYP-D3(BJ)": -0.53}, "agreement": "They agree on its sign, and span 0.36 eV (40% of ωB97M-V's).", "of_which_eV": {"zero-point": -0.05, "spin–orbit": 0.0}, "dissociation_energy_of_NbCl5(CO)⁻_into_these_in_ωB97M-V_eV": 2.58}, {"ion pair": "e⁻ + NbCl5(CO) → NbCl4(CO)⁺ + Cl⁻ + e⁻", "eV": {"ωB97M-V": 7.03, "PBE0-D3(BJ)": 7.1, "r²SCAN-D4": 7.1, "B2GP-PLYP-D3(BJ)": 7.08}, "agreement": "They agree on its sign, and span 0.07 eV (1% of ωB97M-V's).", "of_which_eV": {"zero-point": -0.03, "spin–orbit": 0.0}}]}, {"parts": [{"species": "NbCl5", "name": "niobium pentachloride", "spins": {"NbCl5": "singlet", "NbCl5⁺": "doublet", "NbCl5⁻": "doublet"}, "in_ωB97M-V_eV": {"adiabatic ionisation energy": 10.2, "adiabatic electron affinity": 3.42}}, {"species": "CO", "name": "carbon monoxide", "spins": {"CO": "singlet", "CO⁺": "doublet"}, "in_ωB97M-V_eV": {"adiabatic ionisation energy": 14.21}, "notes": ["No form of CO⁻ was found that holds its electron and lies less than 1 eV above CO, in ωB97X-D3(BJ) and without zero-point energy."]}], "thresholds": [{"bond dissociation energy at 0 K": "NbCl5(CO) → NbCl5 + CO", "eV": {"ωB97M-V": 0.3, "PBE0-D3(BJ)": 0.38, "r²SCAN-D4": 0.38, "B2GP-PLYP-D3(BJ)": 0.38}, "agreement": "They agree on its sign, and span 0.08 eV (27% of ωB97M-V's).", "of_which_eV": {"zero-point": -0.07, "spin–orbit": 0.0}}, {"dissociative ionisation": "e⁻ + NbCl5(CO) → NbCl5⁺ + CO + 2 e⁻", "eV": {"ωB97M-V": 10.5, "PBE0-D3(BJ)": 10.42, "r²SCAN-D4": 10.39, "B2GP-PLYP-D3(BJ)": 10.53}, "agreement": "They agree on its sign, and span 0.14 eV (1% of ωB97M-V's).", "of_which_eV": {"zero-point": -0.07, "spin–orbit": 0.0}, "dissociation_energy_of_NbCl5(CO)⁺_into_these_in_ωB97M-V_eV": 0.5}, {"dissociative ionisation": "e⁻ + NbCl5(CO) → NbCl5 + CO⁺ + 2 e⁻", "eV": {"ωB97M-V": 14.52, "PBE0-D3(BJ)": 14.36, "r²SCAN-D4": 14.21, "B2GP-PLYP-D3(BJ)": 14.41}, "agreement": "They agree on its sign, and span 0.31 eV (2% of ωB97M-V's).", "of_which_eV": {"zero-point": -0.06, "spin–orbit": 0.0}, "dissociation_energy_of_NbCl5(CO)⁺_into_these_in_ωB97M-V_eV": 4.52}, {"dissociative attachment": "e⁻ + NbCl5(CO) → NbCl5⁻ + CO", "eV": {"ωB97M-V": -3.12, "PBE0-D3(BJ)": -2.77, "r²SCAN-D4": -2.58, "B2GP-PLYP-D3(BJ)": -2.69}, "agreement": "They agree on its sign, and span 0.54 eV (17% of ωB97M-V's).", "of_which_eV": {"zero-point": -0.1, "spin–orbit": -0.01}, "dissociation_energy_of_NbCl5(CO)⁻_into_these_in_ωB97M-V_eV": 0.35}, {"ion pair": "e⁻ + NbCl5(CO) → NbCl5⁻ + CO⁺ + e⁻", "eV": {"ωB97M-V": 11.1, "PBE0-D3(BJ)": 11.21, "r²SCAN-D4": 11.26, "B2GP-PLYP-D3(BJ)": 11.33}, "agreement": "They agree on its sign, and span 0.23 eV (2% of ωB97M-V's).", "of_which_eV": {"zero-point": -0.09, "spin–orbit": -0.01}}]}], "notes": ["In ωB97M-V the lowest dissociative ionisation here is e⁻ + NbCl5(CO) → NbCl5⁺ + CO + 2 e⁻, at 10.50 eV. It's the lowest in the other methods too.", "In ωB97M-V the lowest dissociative attachment here is e⁻ + NbCl5(CO) → NbCl5⁻ + CO, at -3.12 eV. It's the lowest in the other methods too."]}, "structures": [{"species": "NbCl5(CO)", "spin": "singlet", "in_ωB97X-D3(BJ)": {"parts": [{"part": "Nb", "count": 1, "Hirshfeld_charge_e": 0.7}, {"part": "Cl", "count": 4, "distances_Å": {"Nb–Cl": 2.311}, "Hirshfeld_charge_e": -0.18}, {"part": "Cl", "count": 1, "distances_Å": {"Nb–Cl": 2.235}, "Hirshfeld_charge_e": -0.1}, {"part": "CO", "count": 1, "distances_Å": {"Nb–C": 2.414}, "Hirshfeld_charge_e": 0.11}], "angles_degrees": {"C–Nb–Cl": [80, 180], "Cl–Nb–Cl": [88, 100, 159]}, "zero_point_energy_eV": 0.396, "harmonic_wavenumbers_cm⁻¹": "66 69 83 118 120 157 158 160 199 226 323 370 372 400 407 407 452 2307", "atoms_Å": "Nb 0.000 0.000 0.000; Cl -1.680 -1.385 -0.775; Cl 1.367 -0.847 -1.661; Cl 1.411 1.826 0.127; Cl -1.631 1.288 1.011; Cl 0.722 -1.188 1.750; C -0.773 1.277 -1.897; O -1.128 1.867 -2.778"}}, {"species": "NbCl5(CO)⁺", "spin": "doublet", "⟨S²⟩_in_ωB97M-V": 0.76, "starts_relaxed": {"by the learned potential": 17, "by DFT": 5}, "in_ωB97X-D3(BJ)": {"parts": [{"part": "Nb", "count": 1, "Hirshfeld_charge_e": 0.74, "Hirshfeld_spin": 0.01}, {"part": "Cl", "count": 2, "distances_Å": {"Nb–Cl": 2.43}, "Hirshfeld_charge_e": 0.06, "Hirshfeld_spin": 0.5}, {"part": "Cl", "count": 2, "distances_Å": {"Nb–Cl": 2.221}, "Hirshfeld_charge_e": -0.01, "Hirshfeld_spin": 0.0}, {"part": "Cl", "count": 1, "distances_Å": {"Nb–Cl": 2.194}, "Hirshfeld_charge_e": 0.01, "Hirshfeld_spin": 0.0}, {"part": "CO", "count": 1, "distances_Å": {"Nb–C": 2.469}, "Hirshfeld_charge_e": 0.16, "Hirshfeld_spin": 0.0}], "angles_degrees": {"C–Nb–Cl": [78, 81, 175], "Cl–Nb–Cl": [63, 92, 98, 102, 105, 150]}, "zero_point_energy_eV": 0.4, "harmonic_wavenumbers_cm⁻¹": "66 69 92 113 123 143 144 159 209 244 261 348 350 379 462 467 491 2339", "atoms_Å": "Nb 0.000 0.000 0.000; Cl -2.070 -1.177 -0.484; Cl 1.078 -1.019 -1.652; Cl 1.111 1.896 0.320; Cl -2.044 0.921 0.934; Cl 0.617 -1.186 1.740; C -0.907 1.294 -1.897; O -1.307 1.882 -2.756"}}, {"species": "NbCl5(CO)⁻", "spin": "doublet", "⟨S²⟩_in_ωB97M-V": 0.75, "starts_relaxed": {"by the learned potential": 17, "by DFT": 6}, "in_ωB97X-D3(BJ)": {"parts": [{"part": "Nb", "count": 1, "Hirshfeld_charge_e": 0.53, "Hirshfeld_spin": 0.73}, {"part": "Cl", "count": 2, "distances_Å": {"Nb–Cl": 2.408}, "Hirshfeld_charge_e": -0.36, "Hirshfeld_spin": 0.07}, {"part": "Cl", "count": 2, "distances_Å": {"Nb–Cl": 2.361}, "Hirshfeld_charge_e": -0.27, "Hirshfeld_spin": 0.0}, {"part": "Cl", "count": 1, "distances_Å": {"Nb–Cl": 2.341}, "Hirshfeld_charge_e": -0.31, "Hirshfeld_spin": 0.06}, {"part": "CO", "count": 1, "distances_Å": {"Nb–C": 2.287}, "Hirshfeld_charge_e": 0.02, "Hirshfeld_spin": 0.07}], "angles_degrees": {"C–Nb–Cl": [77, 88, 180], "Cl–Nb–Cl": [89, 90, 92, 103, 154, 176]}, "zero_point_energy_eV": 0.371, "harmonic_wavenumbers_cm⁻¹": "52 54 89 91 125 134 148 153 158 253 285 338 346 354 375 378 428 2227", "atoms_Å": "Nb 0.000 0.000 0.000; Cl -1.709 -1.529 -0.734; Cl 1.475 -0.898 -1.610; Cl 1.674 1.625 0.596; Cl -1.677 1.480 0.757; Cl 0.451 -1.290 1.901; C -0.443 1.264 -1.855; O -0.661 1.886 -2.766"}}], "notes_on_the_results": {"doubts": ["ωB97M-V lies 0.34 eV outside the other functionals' range for e⁻ + NbCl5(CO) → NbCl5⁻ + CO, so the main value is unsure. In smaller compounds of transition metals where it did so, CCSD(T) usually lay towards the others."]}, "run_times": ["ωB97X-D3(BJ) relaxations of a neutral species, with its vibrations, and its single points in four functionals and with spin–orbit coupling, and its ions at that structure, its Hartree–Fock orbitals and its dipole in small fields, in PySCF, 3 runs (6 to 8 atoms): 851 to 2,436 s each on 8 vCPUs (AMD EPYC).", "search over the ions' shapes, conformers and spins, with the learned potential OrbMol-v2, 3 runs (6 to 8 atoms): 20 to 34 s each on 4 vCPUs (AMD EPYC).", "ωB97X-D3(BJ) relaxations of a cation, with its vibrations, and its single points in four functionals and with spin–orbit coupling, in PySCF, 3 runs (6 to 8 atoms): 815 to 2,710 s each on 8 vCPUs (AMD EPYC).", "ωB97X-D3(BJ) relaxations of an anion, with its vibrations, and its single points in four functionals and with spin–orbit coupling, in PySCF, 3 runs (6 to 8 atoms): 1,328 to 3,177 s each on 8 vCPUs (AMD EPYC, Intel Xeon).", "search over shapes, conformers and spins, with the learned potential OrbMol-v2 (7 atoms): 33 s on 4 vCPUs (Intel Xeon).", "ωB97X-D3(BJ) relaxations of a cation, with a single point in ωB97M-V, in PySCF (7 atoms): 125 s on 4 vCPUs (AMD EPYC).", "ωB97X-D3(BJ) relaxations of a neutral species, with its vibrations, and its single points in four functionals and with spin–orbit coupling, and its ions at that structure, its Hartree–Fock orbitals and its dipole in small fields, in PySCF, 2 runs (1 to 2 atoms): 20 to 21 s each on 4 vCPUs (AMD EPYC).", "ωB97X-D3(BJ) relaxations of a cation, with its vibrations, and its single points in four functionals and with spin–orbit coupling, in PySCF, 2 runs (1 to 2 atoms): 14 to 26 s each on 4 vCPUs (AMD EPYC).", "ωB97X-D3(BJ) relaxations of an anion, with its vibrations, and its single points in four functionals and with spin–orbit coupling, in PySCF (1 atoms): 13 s on 4 vCPUs (AMD EPYC).", "ωB97X-D3(BJ) relaxations of an anion, in PySCF (2 atoms): 14 s on 4 vCPUs (AMD EPYC)."]}